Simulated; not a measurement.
{"formula": "C10H18N4O4S3", "space_group": "P-1", "property": "orbital make-up of the electronic states", "method": {"name": "r²SCAN+rVV10, with Löwdin's projections of the states", "program": "our DFT code", "known_error": "In our tests on 61 crystals, our DFT code and VASP agreed within 0.05 eV on a centre and 1 point on a share nine times in ten, but another choice of orbitals often changes a share by 10 to 60% of itself, and typically moves a centre by 0.1 eV, or by 0.3 for an early metal's d and 0.7 for a metal's p."}, "notes": ["Our DFT code projects the states on free atoms' orbitals, made orthogonal by Löwdin's method, and our own script averages over energy, so counts and shares are approximate.", "A shell's centre is the mean energy of the middle 80% of its filled states, over all its element's atoms, and its marks are the means around their 10% and 90% points. Its count includes its share of the bonds, so a formally empty shell has one too.", "What a shell has below the lowest energy that is counted, as in the 2s bands of N, O and F, is left out, so its count can be short.", "Energies are from the valence-band top, and states are counted down to −12 eV. A shell may have gaps between its marks, so its centre is a mean and needn't be a level. Weight in a distant band can pull a mark far out, and the centre too.", "The shares of the highest filled and the lowest empty state are means over any states that are degenerate with them. Those within 0.3 eV can differ, since a flatter band nearby can outweigh that state.", "The rest of the states lies in shells that aren't named, such as most elements' outer s, or in no orbital, as between the atoms.", "The remaining notes are on the crystal's structure and ground state.", "In a crystal of molecules, the gap in r²SCAN+rVV10 was typically 35 to 45% narrower than by G₀W₀ in our tests."], "structure": {"cell": {"a": 5.627, "b": 11.078, "c": 13.908, "alpha": 113.97, "beta": 102.62, "gamma": 89.79}, "sites": [["C", "2i", 0.017, 0.1583, 0.4896], ["C", "2i", 0.1508, 0.334, 0.9902], ["C", "2i", 0.1296, 0.9317, 0.734], ["C", "2i", 0.2399, 0.4202, 0.3732], ["C", "2i", 0.1804, 0.8984, 0.055], ["C", "2i", 0.239, 0.0919, 0.463], ["C", "2i", 0.2124, 0.7805, 0.9586], ["C", "2i", 0.2699, 0.7259, 0.3063], ["C", "2i", 0.4493, 0.3087, 0.2321], ["C", "2i", 0.4513, 0.3512, 0.8103], ["H", "2i", -0.0378, 0.8895, 0.7403], ["H", "2i", 0.0453, 0.304, 0.9074], ["H", "2i", 0.0586, 0.4013, 0.3188], ["H", "2i", -0.0093, 0.9224, 0.044], ["H", "2i", 0.1121, 0.0323, 0.7401], ["H", "2i", 0.1903, -0.0072, 0.3979], ["H", "2i", 0.2643, 0.4261, 0.0159], ["H", "2i", 0.2679, 0.2581, -0.0028], ["H", "2i", 0.2687, 0.3415, 0.4013], ["H", "2i", 0.2545, 0.5157, 0.4418], ["H", "2i", 0.2253, 0.8787, 0.1275], ["H", "2i", 0.3471, 0.1489, 0.4367], ["H", "2i", 0.2808, 0.9312, 0.798], ["H", "2i", 0.2983, 0.9836, 0.0671], ["H", "2i", 0.3498, 0.0848, 0.5351], ["H", "2i", 0.3375, 0.2582, 0.7821], ["H", "2i", 0.3401, 0.4336, 0.8352], ["H", "2i", 0.3992, 0.6402, 0.1217], ["O", "2i", 0.1831, 0.7911, 0.2573], ["O", "2i", 0.2023, 0.7246, 0.3934], ["O", "2i", 0.3339, 0.2053, 0.2098], ["O", "2i", 0.3867, 0.675, 0.8216], ["N", "2i", 0.0135, 0.2063, 0.5905], ["N", "2i", 0.4296, 0.4257, 0.3169], ["N", "2i", 0.3716, 0.798, 0.9106], ["N", "2i", 0.4505, 0.6442, 0.2777], ["S", "2i", 0.0461, 0.6274, 0.9167], ["S", "2i", 0.2157, 0.8285, 0.6102], ["S", "2i", 0.3983, 0.4315, 0.6458]], "relaxed_in": "r²SCAN+rVV10", "starting_structure": "a measured one from the Crystallography Open Database"}, "values": {"filled_shells": {"C 2p": {"electrons_per_atom": 2.7, "centre_eV": -5.21, "lower_mark_eV": -7.9, "upper_mark_eV": -2.9}, "H 1s": {"electrons_per_atom": 0.7, "centre_eV": -5.22, "lower_mark_eV": -9.6, "upper_mark_eV": -2.8}, "O 2p": {"electrons_per_atom": 4.4, "centre_eV": -4.34, "lower_mark_eV": -8.4, "upper_mark_eV": -1.3}, "N 2p": {"electrons_per_atom": 3.2, "centre_eV": -4.2, "lower_mark_eV": -8.9, "upper_mark_eV": -0.7}, "S 3p": {"electrons_per_atom": 3.8, "centre_eV": -2.8, "lower_mark_eV": -7.8, "upper_mark_eV": -0.3}}, "shares_within_0.3_eV_of_the_valence_band_top_percent": {"S 3p": 55, "N 2p": 24, "O 2p": 10, "C 2p": 5, "H 1s": 4, "the rest": 2}, "shares_within_0.3_eV_of_the_conduction_band_bottom_percent": {"C 2p": 45, "N 2p": 23, "S 3p": 11, "H 1s": 6, "O 2p": 5, "the rest": 10}, "shares_of_the_highest_filled_state_percent": {"S 3p": 51, "N 2p": 27, "O 2p": 11, "C 2p": 6, "H 1s": 4, "the rest": 2}, "shares_of_the_lowest_empty_state_percent": {"C 2p": 45, "N 2p": 22, "S 3p": 9, "H 1s": 6, "O 2p": 5, "the rest": 12}}, "ground_state": {"method": "r²SCAN+rVV10", "program": "our DFT code", "energy_above_hull_meV_per_atom": 290, "magnetic_order": "none"}, "notes_on_the_results": {"notes": ["The remaining notes are on the crystal's structure and ground state.", "Its volume ends 7% smaller than in the measured structure from which it began. The calculation leaves out thermal and zero-point expansion."]}, "run_times": {"this_property": ["Our DFT code, r²SCAN+rVV10 single point with density of states (78 atoms, 45 k-points, 300-point k-mesh for the density of states): 2.7 min on 16 vCPUs (AMD EPYC)."]}}